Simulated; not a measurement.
{"material": "Y₂C on GaN(000-1)", "family": "contacts to nitride semiconductors", "design": {"semiconductor": "GaN", "face": "(000-1)", "contact": "Y2C"}, "name": "Y₂C on GaN(000-1)", "semiconductor": "GaN", "semiconductor_face": "(000-1)", "contact": "Y2C", "contact_structure": "relaxed from COD 1531888", "contact_space_group": "R-3m", "spin": "none, so any magnetic order is left out", "terminating_element": null, "segregated_element": null, "method": "Periodic cells of alternating semiconductor and contact, each with two interfaces and its own orientation of the contact, which takes the strain. The learned potential PET-MAD chose each cell's endings and arrangement. Our DFT code then relaxed all but the semiconductor's middle in r²SCAN (PAW, 480 eV). A barrier joins r²SCAN's Fermi level to the bulk's HSE06 band edges through the electrostatic potential in that middle, with spin–orbit coupling in the valence edge. It is the named face's, and the interface energy is the mean of that face's and the opposite one's. The interface energy is against the bulk semiconductor and the strained contact, whose strain energy is the learned potential's, at the chemical potentials given, which are in the middle of any range that is left free, and against the pure element for any added atoms. That with no reservoir has each cell at the potentials that favour it least, of those that the two crystals allow. A relaxation has settled once its forces are under 0.12 eV/Å and the next step promises under 0.03 eV, or once they are under 0.35 eV/Å and two steps have gained under 0.03 eV.", "check_against_measurements": {"summary": "This method failed its comparison with measurements on such contacts. Against published electron barriers of 13 contacts on GaN and AlN, it was 1.16 eV off (root mean square), though studies of n-type and p-type layers differ by more than that among themselves. Within one study, the difference between two contacts was 1.00 eV off, which is worse than the 0.42 eV of predicting none. AlGaN₂, BN, most compounds and interface energies are unchecked. That comparison came before the search was made to favour stoichiometric faces, and a rerun of most of its cases was still worse than predicting none. The calculated gaps of GaN and AlN are 3.15 and 5.61 eV, against a measured 3.43 (Liu et al., MRS Proceedings) and 6.02 (Physical Review B 82, 075208, 2010). So these values are this method's, and aren't known to be a real contact's.", "properties": {}}, "notes": ["on this polar face the barrier is rough, as the potential's slope in the semiconductor's middle is followed in a straight line to the face", "every interface is clean and at 0 K; the search lets the outer 3 to 4 Å of each crystal mix, which for a reactive metal can take up most or all of the contact, as that may be only 11 Å thick", "the search is short and can miss the lowest arrangement, and the barriers have no image lowering or band bending", "the k-mesh is shifted to leave out the zone's centre, so states at a band's very edge aren't sampled; a negative barrier means that the Fermi level lies in the band, and its size is rough", "VASP supplied the band edges' small steps from the k-mesh to the true extrema, and the spin–orbit shift", "in choosing the cells, any more or less N than a stoichiometric face has was priced at whichever end of the semiconductor's range of chemical potentials favours it least", "the search could add or remove outer atoms, so the element that meets the contact needn't be the one that usually ends this face"], "caution": "Some of these results are doubtful; see the notes after them.", "electron_barrier_eV": 0.54, "hole_barrier_eV": 2.61, "hse06_band_gap_eV": 3.15, "interface_energy_J_per_m2": -1.35, "interface_energy_with_no_reservoir_J_per_m2": -0.88, "values_are": "means over the cells", "cells_without_a_result": 0, "barrier_standard_error_eV": 0.27, "barrier_standard_error_is": "from the 0.27 eV by which such a contact's cells usually scatter", "chemical_potentials_against_the_elements_eV": {"Ga": -0.65, "N": -0.65, "Y": -0.35, "C": -0.71}, "cells": [{"contact_face": "(0001)", "contact_strains_percent": [1.8, 1.8], "area_angstrom2": 35.2, "formula": "C6Ga33N34Y16", "electron_barrier_eV": 0.54, "hole_barrier_eV": 2.61, "interface_energy_J_per_m2": -1.35, "rough_electron_barrier_at_the_opposite_face_eV": 1.38, "depth_of_the_deepest_atom_whose_bonding_differs_from_the_bulks_angstrom": 5.2, "k_mesh": [6, 6, 1], "largest_force_eV_per_angstrom": 0.069, "relaxation_settled": true, "thickest_mixed_layer_angstrom": 3.7, "contact_atoms": 22, "contact_atoms_over_3.6_angstrom_from_the_semiconductors": 7, "structure_from_the_learned_potential": {"lattice_angstrom": [[6.377, 0.0, 0.0], [3.188, 5.523, 0.0], [-0.166, 0.381, 37.224]], "species": ["N", "N", "Y", "Y", "Y", "N", "N", "N", "Y", "Ga", "Ga", "N", "Ga", "Ga", "Ga", "Ga", "Ga", "Ga", "Ga", "N", "N", "N", "N", "Ga", "Ga", "Ga", "Ga", "N", "N", "N", "N", "Ga", "Ga", "Ga", "Ga", "N", "N", "N", "N", "Ga", "Ga", "Ga", "Ga", "N", "N", "N", "N", "Ga", "Ga", "Ga", "Ga", "N", "N", "N", "N", "Ga", "Ga", "Ga", "Ga", "N", "N", "N", "N", "Ga", "Ga", "Ga", "Ga", "N", "N", "N", "N", "Y", "Y", "Y", "C", "C", "C", "Y", "Y", "Y", "Y", "Y", "Y", "C", "C", "C", "Y", "Y", "Y"], "cartesian_positions_angstrom": [[6.964, 4.305, -14.094], [7.041, 0.599, -14.096], [2.613, 0.388, -12.639], [9.001, 4.64, -12.486], [6.316, 2.524, -12.498], [4.74, 0.962, -11.848], [8.432, 2.496, -11.788], [4.79, 4.179, -11.46], [3.766, 2.291, -10.379], [5.098, 4.832, -9.617], [6.527, 3.003, -8.425], [1.844, 2.771, -7.519], [3.047, 4.32, -8.029], [2.641, 0.923, -7.889], [5.119, 1.048, -7.729], [-0.017, -0.011, -5.503], [1.614, 2.771, -5.534], [3.152, 0.018, -5.562], [4.829, 2.73, -5.579], [4.762, 0.905, -4.846], [6.391, 3.695, -4.915], [1.556, 0.94, -4.869], [3.226, 3.657, -4.896], [4.783, 0.92, -2.917], [6.377, 3.682, -2.917], [1.594, 0.92, -2.917], [3.188, 3.682, -2.917], [0.0, 0.0, -2.277], [1.594, 2.761, -2.277], [3.188, 0.0, -2.277], [4.783, 2.761, -2.277], [0.0, 0.0, -0.32], [1.594, 2.761, -0.32], [3.188, 0.0, -0.32], [4.783, 2.761, -0.32], [4.783, 0.92, 0.32], [6.377, 3.682, 0.32], [1.594, 0.92, 0.32], [3.188, 3.682, 0.32], [4.783, 0.92, 2.277], [6.377, 3.682, 2.277], [1.594, 0.92, 2.277], [3.188, 3.682, 2.277], [0.0, 0.0, 2.917], [1.594, 2.761, 2.917], [3.188, 0.0, 2.917], [4.783, 2.761, 2.917], [-0.003, 0.005, 4.861], [1.595, 2.764, 4.861], [3.192, 0.006, 4.862], [4.784, 2.761, 4.861], [4.783, 0.924, 5.527], [6.377, 3.686, 5.507], [1.592, 0.922, 5.507], [3.19, 3.684, 5.506], [3.202, 3.692, 7.44], [1.59, 0.91, 7.441], [6.366, 3.697, 7.442], [4.781, 0.927, 7.476], [1.594, 2.766, 8.069], [3.193, 5.518, 8.114], [6.363, 5.526, 8.116], [4.786, 2.779, 8.116], [1.6, 2.762, 9.961], [6.362, 0.005, 10.055], [3.188, 0.017, 10.056], [4.794, 2.77, 10.058], [4.78, 0.93, 10.627], [6.395, 3.705, 10.831], [1.57, 0.94, 10.827], [3.19, 3.665, 10.835], [4.736, 4.667, 12.589], [7.915, 2.838, 12.705], [4.724, 1.001, 12.867], [8.964, 4.689, 14.139], [5.794, 2.829, 14.148], [2.604, 0.991, 14.154], [6.885, 0.98, 15.405], [6.827, 4.652, 15.408], [3.657, 2.869, 15.398], [5.732, 2.835, 19.002], [8.993, 4.635, 19.004], [2.621, 1.046, 19.007], [6.844, 4.678, 20.059], [6.837, 0.999, 20.059], [3.649, 2.829, 20.558], [4.814, 0.85, 21.718], [7.724, 2.847, 21.708], [4.808, 4.835, 21.679]]}, "structure_relaxed_in_r2scan": {"lattice_angstrom": [[6.377, 0.0, 0.0], [3.188, 5.523, 0.0], [-0.161, 0.412, 37.106]], "species": ["N", "N", "Y", "Y", "Y", "N", "N", "N", "Y", "Ga", "Ga", "N", "Ga", "Ga", "Ga", "Ga", "Ga", "Ga", "Ga", "N", "N", "N", "N", "Ga", "Ga", "Ga", "Ga", "N", "N", "N", "N", "Ga", "Ga", "Ga", "Ga", "N", "N", "N", "N", "Ga", "Ga", "Ga", "Ga", "N", "N", "N", "N", "Ga", "Ga", "Ga", "Ga", "N", "N", "N", "N", "Ga", "Ga", "Ga", "Ga", "N", "N", "N", "N", "Ga", "Ga", "Ga", "Ga", "N", "N", "N", "N", "Y", "Y", "Y", "C", "C", "C", "Y", "Y", "Y", "Y", "Y", "Y", "C", "C", "C", "Y", "Y", "Y"], "cartesian_positions_angstrom": [[6.957, 4.254, -14.073], [7.05, 0.535, -14.079], [2.612, 0.338, -12.643], [9.001, 4.612, -12.485], [6.333, 2.487, -12.499], [4.74, 0.922, -11.895], [8.436, 2.453, -11.833], [4.801, 4.153, -11.449], [3.771, 2.242, -10.418], [5.028, 4.773, -9.593], [6.332, 3.064, -8.215], [1.731, 2.762, -7.486], [2.814, 4.305, -8.162], [2.498, 0.904, -7.892], [4.988, 1.02, -7.781], [-0.008, 0.009, -5.547], [1.625, 2.782, -5.52], [3.169, 0.024, -5.551], [4.85, 2.74, -5.603], [4.774, 0.913, -4.832], [6.406, 3.707, -4.88], [1.57, 0.944, -4.859], [3.239, 3.678, -4.899], [4.783, 0.92, -2.917], [6.377, 3.682, -2.917], [1.594, 0.92, -2.917], [3.188, 3.682, -2.917], [0.0, 0.0, -2.277], [1.594, 2.761, -2.277], [3.188, 0.0, -2.277], [4.783, 2.761, -2.277], [0.0, 0.0, -0.32], [1.594, 2.761, -0.32], [3.188, 0.0, -0.32], [4.783, 2.761, -0.32], [4.783, 0.92, 0.32], [6.377, 3.682, 0.32], [1.594, 0.92, 0.32], [3.188, 3.682, 0.32], [4.783, 0.92, 2.277], [6.377, 3.682, 2.277], [1.594, 0.92, 2.277], [3.188, 3.682, 2.277], [0.0, 0.0, 2.917], [1.594, 2.761, 2.917], [3.188, 0.0, 2.917], [4.783, 2.761, 2.917], [-0.002, 0.005, 4.868], [1.595, 2.765, 4.866], [3.192, 0.006, 4.868], [4.784, 2.762, 4.868], [4.783, 0.925, 5.525], [6.378, 3.687, 5.509], [1.594, 0.924, 5.509], [3.19, 3.685, 5.508], [3.198, 3.69, 7.455], [1.587, 0.913, 7.456], [6.365, 3.695, 7.456], [4.779, 0.926, 7.487], [1.592, 2.766, 8.078], [3.19, 5.519, 8.11], [6.363, 5.527, 8.109], [4.784, 2.777, 8.112], [1.596, 2.767, 9.99], [6.363, 0.0, 10.073], [3.182, 0.019, 10.071], [4.793, 2.772, 10.076], [4.779, 0.93, 10.637], [6.392, 3.708, 10.815], [1.568, 0.937, 10.812], [3.19, 3.668, 10.82], [4.744, 4.655, 12.648], [7.924, 2.821, 12.763], [4.732, 0.984, 12.906], [8.976, 4.678, 14.121], [5.791, 2.85, 14.127], [2.591, 0.997, 14.133], [6.9, 0.96, 15.467], [6.838, 4.63, 15.47], [3.666, 2.85, 15.464], [5.783, 2.824, 18.852], [8.988, 4.654, 18.845], [2.62, 1.009, 18.861], [6.864, 4.653, 19.972], [6.858, 0.978, 19.97], [3.666, 2.804, 20.529], [4.821, 0.834, 21.588], [7.732, 2.829, 21.581], [4.821, 4.825, 21.538]]}}], "notes_on_the_results": {"notes": ["in its cell the two crystals have mixed, so the interface isn't abrupt: the barrier there is that of the mixed layer found, and not of the contact's own crystal and face, and the interface energy includes the heat of that reaction, as far as this thin cell and short search let it go", "the search could add or remove atoms at the chemical potentials given, as if from a reservoir, and the interface energy includes what that gained; had the two crystals been their only source, with pure elements left over, the same cells would give −0.88 J/m², or less if those elements reacted in turn"]}, "run_times": ["structure search with the learned potential PET-MAD (89 atoms): 390 s on 16 vCPUs (Intel Xeon).", "r²SCAN relaxation in our DFT code (89 atoms): 82 s on 16 vCPUs (AMD EPYC).", "r²SCAN single point in our DFT code (89 atoms): 369 s on 16 vCPUs (AMD EPYC)."]}